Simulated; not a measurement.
{"formula": "Ti4Co5In", "space_group": "P4/mmm", "property": "electric field gradients and quadrupole couplings", "method": {"name": "r²SCAN", "program": "dft", "known_error": "In our tests on 74 crystals, none a known magnet or with a U, 83 quadrupole couplings lay typically 10% from the measured ones, but small ones can be far off, and in four salts with nearly degenerate d orbitals Fe's Mössbauer splittings were mostly 1.6 to 3 times too large."}, "notes": ["The gradients are for atoms at rest. Vzz is the tensor's principal value of largest size. A coupling is the size of eQVzz/h, for the isotope's tabulated quadrupole moment Q (Stone, IAEA, INDC(NDS)-0833, 2021). A site's number counts its element's sites in the structure's order.", "Spin–orbit coupling is left out, which can move the gradients at and beside In. In our tests it moved some heavy elements' by next to nothing, and Bi's in Bi₂Se₃ by over half.", "The gradients are those of the magnetic state, whose order, uneven filling of the orbitals or slight distortion can give a site a gradient or an asymmetry that the structure's symmetry forbids. Where it makes a site's atoms differ, the largest is given. An NQR line leaves out the hyperfine field of that order, which would split it.", "The remaining notes are on the crystal's structure and ground state.", "r²SCAN puts the magnetic metals Cr, Fe and Co too low in energy beside many of their compounds, so one that has been made can seem unstable, most of all where that element is among its competing phases.", "r²SCAN can give a metal moments that are too large, or that the real one lacks, and can choose the wrong order."], "values": {"sites": {"Ti1": {"Vzz_1e21_V_per_m2": -0.09, "asymmetry": 0.0, "isotope": "49Ti", "quadrupole_coupling_size_MHz": 0.522, "highest_NQR_line_MHz": 0.112}, "Ti2": {"Vzz_1e21_V_per_m2": 1.54, "asymmetry": 0.0, "isotope": "49Ti", "quadrupole_coupling_size_MHz": 9.22, "highest_NQR_line_MHz": 1.98}, "Co1": {"Vzz_1e21_V_per_m2": -0.41, "asymmetry": 0.0, "isotope": "59Co", "quadrupole_coupling_size_MHz": 4.16, "highest_NQR_line_MHz": 0.891}, "Co2": {"Vzz_1e21_V_per_m2": -0.84, "asymmetry": 0.0, "isotope": "59Co", "quadrupole_coupling_size_MHz": 8.54, "highest_NQR_line_MHz": 1.83}, "Co3": {"Vzz_1e21_V_per_m2": -2.06, "asymmetry": 0.0, "isotope": "59Co", "quadrupole_coupling_size_MHz": 20.9, "highest_NQR_line_MHz": 4.48}, "In": {"Vzz_1e21_V_per_m2": -7.95, "asymmetry": 0.0, "Vzz_axis": "along c (towards a neighbouring Ti)", "isotope": "115In", "quadrupole_coupling_size_MHz": 148, "highest_NQR_line_MHz": 24.7}}}, "structure": {"cell": {"a": 3.007, "c": 15.143}, "sites": [["Ti", "2g", 0, 0, 0.0989], ["Ti", "2g", 0, 0, 0.2968], ["Co", "1c", 0.5, 0.5, 0], ["Co", "2h", 0.5, 0.5, 0.1954], ["Co", "2h", 0.5, 0.5, 0.3836], ["In", "1b", 0, 0, 0.5]], "relaxed_in": "r²SCAN", "starting_structure": "a calculated one from the Alexandria database"}, "ground_state": {"method": "r²SCAN", "program": "dft", "energy_above_hull_meV_per_atom": 29, "magnetic_order": "ferromagnetic"}, "notes_on_the_results": {"notes": ["By Löwdin's projections, In's p orbital along the axis of Vzz holds 1.01 electrons, and the two across it 0.80 each on average. These counts move charge from anions to cations, so they compare only between sites with like neighbours, and to about 0.03 electron. In our tests such counts followed large changes of a gradient, but not always those of about 10%.", "At Ti1, Ti2, Co1, Co2 and Co3, a coarser mesh of k-points may change the gradient by up to a quarter, or by 0.04 × 10²¹ V/m² where it is small."]}, "run_times": {"this_property": ["r²SCAN single point with electric field gradients, 2 runs (10 atoms, spin-polarised): 51 s (1,350 k-points) and 97 s (2,888 k-points) on 16 vCPUs (AMD EPYC).", "r²SCAN single point (10 atoms, 676 k-points, spin-polarised): 33 s on 16 vCPUs (AMD EPYC).", "Together these used 48 vCPU-minutes."]}}